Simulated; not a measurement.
{"formula": "Ti2WPt", "space_group": "P4/mmm", "property": "orbital make-up of the electronic states", "method": {"name": "r²SCAN, with Löwdin's projections of the states", "program": "our DFT code", "known_error": "In our tests on 61 crystals, our DFT code and VASP agreed within 0.05 eV on a centre and 1 point on a share nine times in ten, but another choice of orbitals often changes a share by 10 to 60% of itself, and typically moves a centre by 0.1 eV, or by 0.3 for an early metal's d and 0.7 for a metal's p."}, "notes": ["Our DFT code projects the states on free atoms' orbitals, made orthogonal by Löwdin's method, and our own script averages over energy, so counts and shares are approximate.", "A shell's centre is the mean energy of the middle 80% of its filled states, over all its element's atoms, and its marks are the means around their 10% and 90% points. Its count includes its share of the bonds, so a formally empty shell has one too.", "Energies are from the Fermi level, and states are counted down to −12 eV, or −17 for Ti 3d and W 5d. A shell may have gaps between its marks, so its centre is a mean and needn't be a level. Weight in a distant band can pull a mark far out, and the centre too.", "Densities of states are of both spins, and are converged to about 5%, except beside narrow peaks and in dips. Those at the Fermi level are averaged over about 0.1 eV, so beside a steep edge they take in its tail.", "The rest of the states lies in shells that aren't named, such as most elements' outer s, or in no orbital, as between the atoms. Most metals' empty p shells aren't projected on, so their neighbours' counts and shares take in part of that weight.", "These states are calculated without spin–orbit coupling, which would split Pt 5d and W 5d."], "values": {"filled_shells": {"Ti 3d": {"electrons_per_atom": 2.8, "centre_eV": -2.1, "lower_mark_eV": -4.8, "upper_mark_eV": -0.5}, "W 5d": {"electrons_per_atom": 5.2, "centre_eV": -1.95, "lower_mark_eV": -4.1, "upper_mark_eV": -0.6}, "Pt 5d": {"electrons_per_atom": 8.9, "centre_eV": -4.14, "lower_mark_eV": -5.3, "upper_mark_eV": -2.1}}, "states_at_the_fermi_level_per_eV_per_atom": 0.65, "mean_states_per_eV_per_atom_in_ranges_from_the_fermi_level": {"−1.5 to 0 eV": 0.94, "−0.3 to 0 eV": 0.61, "0 to 0.3 eV": 0.63, "0 to 1.5 eV": 0.88}, "shares_at_the_fermi_level_percent": {"Ti 3d": 43, "W 5d": 33, "Pt 5d": 10, "the rest": 15}, "states_at_the_fermi_level_per_eV_per_atom_of_its_element": {"Ti 3d": 0.56, "W 5d": 0.84, "Pt 5d": 0.25}}, "structure": {"cell": {"a": 3.174, "c": 6.218}, "sites": [["Ti", "2g", 0, 0, 0.2435], ["W", "1c", 0.5, 0.5, 0], ["Pt", "1d", 0.5, 0.5, 0.5]], "relaxed_in": "r²SCAN", "starting_structure": "a calculated one from the Alexandria database"}, "ground_state": {"method": "r²SCAN", "program": "our DFT code", "energy_above_hull_meV_per_atom": 39, "magnetic_order": "none"}, "notes_on_the_results": {"notes": ["Within 1.5 eV of the Fermi level the density of states, per eV and atom and averaged over about 0.1 eV, is highest (1.37) at −1.05 eV. It stays above half of that from −2.23 to −0.48 eV, which reaches beyond those 1.5 eV. Within 1.5 eV of the Fermi level it is lowest (0.58) at +0.35 eV."]}, "run_times": {"this_property": ["Our DFT code, r²SCAN single point with density of states (4 atoms, 726 k-points, 4,851-point k-mesh for the density of states): 18 s on 4 vCPUs (AMD EPYC)."]}}